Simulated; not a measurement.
{"formula": "YNiCu2Zn", "space_group": "Imm2", "property": "Bader charges", "method": {"name": "r²SCAN, with Bader's analysis of the density", "program": "our DFT code", "known_error": "In our tests on over 100 crystals, our DFT code's and VASP's mean charges of an element differed by 0.01 e in the median, and by about 0.3 e at most, in perchlorates, where our DFT code's match a calculation with all the electrons."}, "notes": ["Sites are numbered by element in the order of the structure's list, and are given only where an element's atoms differ by 0.05 e or more.", "A Bader charge is not an oxidation state: in a salt it's usually smaller, and in an alloy it also counts how the atoms share the space.", "Our own script averages the atoms' charges, and gives any maximum of the density on a bond between two like atoms of a non-metal or metalloid to those atoms.", "Electrons between the atoms, as in an electride, count as an atom's unless the density has a maximum there."], "values": {"mean_charges_e": {"Y": 1.73, "Ni": -0.78, "Cu": -0.46, "Zn": -0.03}, "charges_of_unlike_sites_e": {"Cu1": -0.64, "Cu2": -0.29}, "mean_basin_volumes_Å3": {"Y": 15.2, "Ni": 16.5, "Cu": 15.9, "Zn": 14.9}}, "structure": {"cell": {"a": 3.809, "b": 3.842, "c": 10.708}, "sites": [["Y", "2a", 0, 0, 0], ["Ni", "2a", 0, 0, 0.3973], ["Cu", "2a", 0, 0, 0.6166], ["Cu", "2b", 0, 0.5, 0.2599], ["Zn", "2b", 0, 0.5, 0.7582]], "relaxed_in": "r²SCAN", "starting_structure": "a calculated one from the Alexandria database"}, "ground_state": {"method": "r²SCAN", "program": "our DFT code", "energy_above_hull_meV_per_atom": 81, "magnetic_order": "none"}, "run_times": {"this_property": ["Our DFT code, r²SCAN single point with Bader charges (5 atoms, 1,125 k-points): 44 s on 4 vCPUs (AMD EPYC)."]}}